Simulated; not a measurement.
{"material": "amorphous TiO₂", "defect": "F in place of O", "method": "These results are calculated by density functional theory, in the hybrid HSE06 unless a key names another functional. The film is modelled by 6 periodic cells, with no surface, which were chosen from 8 for a low energy and a wide gap. First the learned potential PET-MAD-S 1.6 quenched them from the melt at about 50 K/ps, with springs to keep hot anions from pairing. r²SCAN then aged each by keeping whichever of over 100 local disturbances lowered it, and r²SCAN+rVV10 relaxed it to zero stress. Plain r²SCAN then relaxed its atoms once more. Each site is a random O atom of a cell. The film only relaxes about the defect, and isn't melted or annealed with it, so an impurity that was there during growth may be bonded otherwise. Our plane-wave PAW DFT code relaxed each charge at fixed volume and spin, first in r²SCAN (500 eV) from distorted starts and from the neighbouring charges' structures, and then in HSE06 (450 eV) from the best of those, at Γ. Spin–orbit coupling and zero-point motion are left out. Charged cells have Kumagai and Oba's correction, and vertical levels that of Gake et al., both in our own code, with the film's dielectric constants from perturbation theory in r²SCAN, at Γ in one to three of its cells.", "known_error": "In our tests, mostly on vacancies, H and main-group guests in oxides and nitrides, a site's thermodynamic level in HSE06 moved by 0.05 eV in VASP at the same structures (root mean square), by 0.2 in a cell four times as large, and by 0.2 with 60% more starts, which moved a mean of six sites by 0.1. Most hardly moved, and a few by 1 eV or more. Those starts moved HSE06's vertical levels by 0.4 eV, and formation energies in both HSE06 and r²SCAN by 0.2, apart from two sites in Si₃N₄. Where we compared them, HSE06's gaps of such cells lay from about 1.5 eV under measured ones (SiO₂ and AlN) to about 1 over (Nb₂O₅), so whether a level near an edge is in a real film's gap isn't settled.", "check_against_measurements": "In HSE06, eleven vertical levels in amorphous oxides were 0.9 eV from measured absorption, photoemission and detrapping energies (root mean square), which misses our bar of 0.6, though an absorption also has the attraction that these leave out. The error in a change was 1.2 eV, against 2.1 for predicting none. HSE06's thermodynamic levels in two silicate glasses failed against redox potentials in melts: under 80% of pairs were in order, and changes were worse than predicting none. A melt compensates each charge and these cells don't, and the errors follow the defect's charge, by about 1 eV for each unit.", "definitions": "A level is the Fermi level at which two relaxed charges are equal in energy, whatever barrier lies between them. A vertical level keeps the atoms of its first charge, and has no attraction between electron and hole. Each method's edges are its own highest filled and lowest empty levels of the same cell with nothing added. They can be tail states, and they and the film's own traps can lie on the miscoordinated atoms that a fast quench leaves. U is the level at which a charge gains an electron less that at which it loses one. It is given only at sites where every carrier is on or beside the defect, so its mean needn't be the difference of the mean levels. A carrier counts as spread if under about half of it lies in a sphere of 15 atoms' volume. So small a cell can't hold a shallow, hydrogen-like state. A state with no unpaired electron is spin-restricted. Each method has its own state of each charge, which is the lowest that it found, except that one with a spread carrier has to be 0.7 eV lower to count, and one with a carrier trapped elsewhere 0.5 eV. Charges that weren't tried can be lower, as the film itself can trap further carriers. A bond is any contact within 0.45 Å of the covalent radii's sum that no third atom bridges at over 80°. Formation energies have the Fermi level at the method's own valence edge, and exchange atoms with F₂ molecules and O₂ molecules. They leave out what the glass itself gained, where undoing the defect shows a gain. An atom's spin or share is that in its Voronoi cell.", "charges_tried": ["+1", "0", "−1"], "site": "6 of 6", "place_angstrom": [1.88, 4.78, 8.23], "bonds_of_the_O_that_was_there_in_r2scan": "Ti at 1.76, Ti at 1.85 Å", "the_host_cells_atoms_by_number_of_bonds_in_r2scan": {"O": {"2": 15, "3": 45, "4": 12}, "Ti": {"5": 8, "6": 23, "7": 5}}, "structure_before_relaxing_made_from_the_r2scan_host": {"lattice_angstrom": [[10.582, -0.169, -0.152], [-0.168, 10.951, 0.12], [-0.153, 0.122, 10.548]], "positions_angstrom": {"O1": [-0.01, 3.15, 8.22], "O2": [9.37, 5.27, 8.88], "O3": [4.66, -0.02, 1.69], "O4": [3.52, 3.83, 6.7], "O5": [1.16, 2.45, 2.52], "O6": [7.96, 3.39, 7.78], "O7": [9.93, 7.89, 6.51], "O8": [0.43, 7.26, 8.75], "O9": [1.83, 9.92, 9.15], "O10": [1.32, 9.81, 6.56], "O11": [4.61, 10.17, 10.16], "O12": [5.74, 5.97, 4.16], "O13": [5.62, 3.78, 8.56], "O14": [8.03, 3.57, 0.27], "O15": [0.67, 0.61, 4.63], "O16": [9.16, 1.46, 3.09], "O17": [7.42, 1.65, 5.21], "O18": [1.47, 5.74, 0.22], "O19": [4.72, 2.76, 0.78], "O20": [10.18, -0.33, 0.87], "O21": [1.76, 2.77, 5.14], "O22": [5.36, 8.09, 8.54], "O23": [0.26, 4.29, 3.61], "O24": [9.64, 9.71, 8.53], "O25": [5.68, 10.99, 4.35], "O26": [4.63, 3.5, 3.89], "O27": [6.1, 4.71, 1.46], "O28": [6.47, 1.17, 0.17], "O29": [2.71, 4.11, 1.88], "O30": [10.23, 8.82, 3.35], "O31": [8.55, 1.42, 9.38], "O32": [7.33, 10.29, 2.22], "O33": [3.77, 10.02, 7.43], "O34": [6.11, 7.77, 0.71], "O35": [7.59, 6.44, 2.45], "O36": [2.42, 8.8, 2.45], "O37": [0.41, 1.0, 9.59], "O38": [1.6, 11.02, 2.26], "O39": [7.51, 7.66, 5.13], "O40": [8.64, 7.13, 0.03], "O41": [3.81, 5.35, 9.89], "O42": [2.73, 7.62, 7.74], "O43": [9.64, 6.5, 4.27], "O44": [8.19, 5.31, 6.35], "O45": [0.36, 5.3, 6.32], "O46": [4.0, 1.53, 8.75], "O47": [7.36, 9.68, 10.12], "O48": [9.75, 5.23, 1.09], "O49": [1.84, 1.57, 7.21], "O50": [6.51, 9.68, 6.74], "O51": [2.88, 5.04, 4.55], "O52": [3.11, 10.13, 4.9], "O53": [6.7, 5.86, 9.69], "O54": [5.56, 5.92, 6.8], "O55": [6.58, 1.99, 2.82], "O56": [8.51, 10.13, 4.84], "O57": [3.34, 1.38, 3.77], "O58": [4.65, 8.32, 5.73], "O59": [1.79, 7.45, 5.09], "O60": [7.66, 7.31, 7.89], "O61": [5.93, 3.48, 5.94], "O62": [0.57, 8.12, 0.8], "O63": [5.29, 8.68, 2.81], "O64": [2.96, 7.82, 10.3], "O65": [0.15, 3.09, 0.41], "O66": [2.66, 1.29, 0.13], "O67": [7.97, 4.11, 4.16], "O68": [9.87, 2.75, 5.64], "O69": [4.68, 1.25, 6.09], "O70": [1.31, 6.26, 2.64], "O71": [4.0, 6.35, 1.9], "Ti72": [6.78, 5.05, 8.0], "Ti73": [7.83, 5.43, 0.76], "Ti74": [2.17, 0.76, 5.47], "Ti75": [6.95, 7.91, 9.56], "Ti76": [10.16, 6.58, 10.28], "Ti77": [2.37, 7.3, 1.41], "Ti78": [5.65, 1.98, 4.56], "Ti79": [6.58, 2.72, 1.18], "Ti80": [0.74, 4.36, 1.75], "Ti81": [4.63, 4.91, 5.28], "Ti82": [11.09, 9.3, 1.92], "Ti83": [7.84, 5.87, 4.22], "Ti84": [0.95, 1.36, 0.87], "Ti85": [4.27, 4.63, 0.94], "Ti86": [-0.04, 2.32, 4.13], "Ti87": [3.79, 9.01, 8.99], "Ti88": [0.86, 6.01, 4.39], "Ti89": [5.02, 10.27, 5.98], "Ti90": [7.78, 0.33, 3.63], "Ti91": [4.69, 2.73, 7.41], "Ti92": [8.13, 3.26, 5.85], "Ti93": [9.2, 3.14, 9.23], "Ti94": [3.24, 10.59, 3.04], "Ti95": [9.7, 6.07, 7.18], "Ti96": [6.29, 7.83, 6.63], "Ti97": [2.78, 3.29, 3.62], "Ti98": [9.21, 8.47, 4.88], "Ti99": [4.68, 1.02, -0.04], "Ti100": [2.35, 6.23, 9.11], "Ti101": [1.21, 3.59, 6.98], "Ti102": [0.48, 9.05, 8.02], "Ti103": [9.09, -0.21, 9.76], "Ti104": [2.06, 0.79, 8.9], "Ti105": [2.75, 8.54, 6.1], "Ti106": [5.65, 6.99, 2.47], "Ti107": [5.99, 9.63, 1.24], "F108": [1.88, 4.78, 8.23]}}, "gap_in_hse06_ev": 4.19, "gap_in_r2scan_ev": 2.93, "levels": [{"charges": "+1/0", "above_valence_edge_in_hse06_ev": 3.21, "below_conduction_edge_in_hse06_ev": 0.98, "above_valence_edge_in_r2scan_ev": 2.65, "notes_on_hse06": ["Here the spin changes on the atoms beside the F, and hardly on the F itself."]}, {"charges": "0/−1", "above_valence_edge_in_hse06_ev": 3.71, "below_conduction_edge_in_hse06_ev": 0.48, "above_valence_edge_in_r2scan_ev": 2.9, "notes_on_hse06": ["Here the spin changes on the atoms beside the F, and hardly on the F itself."]}], "vertical_levels": [{"from_charge": "0", "to_charge": "+1", "above_valence_edge_in_hse06_ev": 2.2, "below_conduction_edge_in_hse06_ev": 1.98}, {"from_charge": "−1", "to_charge": "0", "above_valence_edge_in_hse06_ev": 2.65, "below_conduction_edge_in_hse06_ev": 1.54}], "u_by_charge_in_hse06_ev": {"0": 0.5}, "states_in_hse06": [{"charge": "+1", "unpaired_electrons": 0, "lowest_of_the_charges_tried_at_fermi_levels": "below 3.21 eV", "formation_energy_in_hse06_ev": -4.25, "formation_energy_in_r2scan_ev": -3.4, "correction_included_in_hse06_ev": 0.03, "bonds_of_the_added_F": "Ti at 1.93, Ti at 2.04 Å", "unpaired_electrons_tried_in_either_method": [0], "starts": {"HSE06": 1, "r²SCAN": 7}, "largest_force_ev_per_angstrom": 0.02, "relaxed_positions_of_atoms_that_moved_over_0.15_angstrom": {"Ti100": [2.38, 6.38, 9.18], "Ti101": [0.98, 3.5, 6.91]}}, {"charge": "0", "unpaired_electrons": 1, "carriers": "on or beside the defect", "lowest_of_the_charges_tried_at_fermi_levels": "above 3.21 eV and below 3.71 eV", "formation_energy_in_hse06_ev": -1.05, "formation_energy_in_r2scan_ev": -0.75, "bonds_of_the_added_F": "Ti at 1.87, Ti at 2.07 Å", "atoms_with_most_spin": [{"atom": "Ti101", "spin": 0.86, "from_the_added_atom_angstrom": 2.1, "bonds": "O at 1.92, O at 2.02, F at 2.07, O at 2.09, O at 2.18, O at 2.20, O at 2.29 Å"}], "unpaired_electrons_tried_in_either_method": [1], "starts": {"HSE06": 1, "r²SCAN": 8}, "largest_force_ev_per_angstrom": 0.036, "relaxed_positions_of_atoms_that_moved_over_0.15_angstrom": {"Ti100": [2.39, 6.41, 9.19], "Ti101": [1.26, 3.55, 6.83], "F108": [1.8, 4.85, 8.36]}}, {"charge": "−1", "unpaired_electrons": 2, "carriers": "on or beside the defect", "lowest_of_the_charges_tried_at_fermi_levels": "above 3.71 eV", "formation_energy_in_hse06_ev": 2.66, "formation_energy_in_r2scan_ev": 2.15, "correction_included_in_hse06_ev": 0.04, "bonds_of_the_added_F": "Ti at 1.91, Ti at 2.02 Å", "atoms_with_most_spin": [{"atom": "Ti101", "spin": 0.86, "from_the_added_atom_angstrom": 2.0, "bonds": "O at 1.92, O at 2.02, F at 2.02, O at 2.08, O at 2.18, O at 2.25, O at 2.28 Å"}, {"atom": "Ti100", "spin": 0.83, "from_the_added_atom_angstrom": 1.9, "bonds": "F at 1.91, O at 1.94, O at 2.02, O at 2.03, O at 2.06, O at 2.21 Å"}], "other_minima": [{"uncorrected_energy_over_this_in_hse06_ev": 0.98, "unpaired_electrons": 0}], "unpaired_electrons_tried_in_either_method": [0, 2], "starts": {"HSE06": 4, "r²SCAN": 15}, "largest_force_ev_per_angstrom": 0.033, "relaxed_positions_of_atoms_that_moved_over_0.15_angstrom": {"O45": [0.44, 5.41, 6.44], "F108": [1.86, 4.61, 8.45]}}]}